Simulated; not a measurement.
{"material": "amorphous Si₂N₂O", "defect": "Sb in place of Si", "method": "These results are calculated by density functional theory, in the hybrid HSE06 unless a key names another functional. The film is modelled by 6 periodic cells, with no surface, which were chosen from 32 for a low energy, a wide gap and few dangling bonds. First the learned potential PET-MAD-S 1.6 quenched 1 from the melt at about 60 K/ps, with springs to keep hot anions from pairing; learned NEP potentials quenched 5 from the melt at about 4 K/ps and a chosen density, with springs against gas molecules, and the learned PET-MAD-S 1.6 annealed those. r²SCAN then aged each by keeping whichever of over 100 local disturbances lowered it, and r²SCAN+rVV10 relaxed it to zero stress. Plain r²SCAN then relaxed its atoms once more. Each site is a random Si atom of a cell. The film only relaxes about the defect, and isn't melted or annealed with it, so an impurity that was there during growth may be bonded otherwise. Our plane-wave PAW DFT code relaxed each charge at fixed volume and spin, first in r²SCAN (500 eV) from distorted starts and from the neighbouring charges' structures, and then in HSE06 (450 eV) from the best of those, at the k-point (¼, ¼, ¼), with Γ too for the band edges. Spin–orbit coupling and zero-point motion are left out. Charged cells have Kumagai and Oba's correction, and vertical levels that of Gake et al., both in our own code, with the film's dielectric constants from perturbation theory in r²SCAN, at Γ in one to three of its cells.", "known_error": "In our tests, mostly on vacancies, H and main-group guests in oxides and nitrides, a site's thermodynamic level in HSE06 moved by 0.05 eV in VASP at the same structures (root mean square), by 0.2 in a cell four times as large, and by 0.2 with 60% more starts, which moved a mean of six sites by 0.1. Most hardly moved, and a few by 1 eV or more. Those starts moved HSE06's vertical levels by 0.4 eV, and formation energies in both HSE06 and r²SCAN by 0.2, apart from two sites in Si₃N₄. Where we compared them, HSE06's gaps of such cells lay from about 1.5 eV under measured ones (SiO₂ and AlN) to about 1 over (Nb₂O₅), so whether a level near an edge is in a real film's gap isn't settled.", "check_against_measurements": "We found no measured level of an identified defect in an amorphous nitride. In HSE06, eleven vertical levels in amorphous oxides were 0.9 eV from measured absorption, photoemission and detrapping energies (root mean square), which misses our bar of 0.6, though an absorption also has the attraction that these leave out. The error in a change was 1.2 eV, against 2.1 for predicting none. HSE06's thermodynamic levels in two silicate glasses failed against redox potentials in melts: under 80% of pairs were in order, and changes were worse than predicting none. A melt compensates each charge and these cells don't, and the errors follow the defect's charge, by about 1 eV for each unit.", "definitions": "A level is the Fermi level at which two relaxed charges are equal in energy, whatever barrier lies between them. A vertical level keeps the atoms of its first charge, and has no attraction between electron and hole. Each method's edges are its own highest filled and lowest empty levels of the same cell with nothing added. They can be tail states, and they and the film's own traps can lie on the miscoordinated atoms that a fast quench leaves. U is the level at which a charge gains an electron less that at which it loses one. It is given only at sites where every carrier is on or beside the defect, and the spin on the Sb changes in both steps with no bond between anions made or broken, so its mean needn't be the difference of the mean levels. A carrier counts as spread if under about half of it lies in a sphere of 15 atoms' volume. So small a cell can't hold a shallow, hydrogen-like state. A state with no unpaired electron is spin-restricted. Each method has its own state of each charge, which is the lowest that it found, except that one with a spread carrier has to be 0.7 eV lower to count, and one with a carrier trapped elsewhere 0.5 eV. Charges that weren't tried can be lower, as the film itself can trap further carriers. A bond is any contact within 0.45 Å of the covalent radii's sum that no third atom bridges at over 80°. Formation energies have the Fermi level at the method's own valence edge, and exchange atoms with rhombohedral Sb and Si. They leave out what the glass itself gained, where undoing the defect shows a gain. If the Sb held all the change, its formal valence would be the charge plus 4. An atom's spin or share is that in its Voronoi cell.", "charges_tried": ["+1", "0", "−1"], "site": "2 of 6", "place_angstrom": [8.44, 8.99, 4.02], "bonds_of_the_Si_that_was_there_in_r2scan": "O at 1.61, O at 1.63, N at 1.66, N at 1.76 Å", "the_host_cells_atoms_by_number_of_bonds_in_r2scan": {"N": {"3": 44}, "O": {"2": 21, "3": 1}, "Si": {"4": 43, "5": 1}}, "structure_before_relaxing_made_from_the_r2scan_host": {"lattice_angstrom": [[11.263, -0.016, 0.034], [-0.017, 10.903, 0.056], [0.034, 0.056, 10.665]], "positions_angstrom": {"N1": [6.02, 0.72, 3.54], "N2": [8.65, 7.94, 7.77], "N3": [4.71, 7.51, 4.01], "N4": [7.74, 3.04, 8.18], "N5": [6.32, 3.41, 5.76], "N6": [2.37, 7.29, 5.45], "N7": [6.5, 10.7, 0.97], "N8": [9.62, 5.68, 1.91], "N9": [10.69, 3.6, 8.2], "N10": [6.73, 6.62, 5.93], "N11": [1.25, 10.53, 1.09], "N12": [2.36, 8.03, 0.31], "N13": [1.79, 3.39, 8.07], "N14": [4.74, 6.95, 9.86], "N15": [2.64, 7.97, 8.29], "N16": [6.69, 5.69, 8.48], "N17": [4.61, 8.49, 6.54], "N18": [7.08, 6.24, 0.83], "N19": [3.99, 10.61, 2.2], "N20": [11.16, 1.14, 9.6], "N21": [6.16, 3.87, 10.51], "N22": [10.05, 3.63, 3.53], "N23": [0.13, 8.1, 6.72], "N24": [7.45, 0.67, 6.04], "N25": [9.88, 1.01, 4.5], "N26": [3.45, 3.3, 0.99], "N27": [0.91, 2.76, 0.24], "N28": [10.05, 10.53, 7.37], "N29": [9.3, 9.41, 5.38], "N30": [0.41, 9.38, 9.29], "N31": [7.08, 8.58, 10.02], "N32": [9.05, 10.04, 9.87], "N33": [0.37, 3.45, 5.36], "N34": [3.88, 5.75, 7.33], "N35": [4.93, 4.99, 4.56], "N36": [2.87, 6.47, 2.73], "N37": [0.07, 6.18, 4.13], "N38": [4.34, 9.75, 10.13], "N39": [4.14, 2.52, 3.79], "N40": [4.3, 4.11, 8.98], "N41": [4.5, 10.82, 5.25], "N42": [9.05, 2.83, 6.14], "N43": [6.81, 9.15, 4.66], "N44": [0.33, 7.7, 1.61], "O45": [0.87, 5.58, 6.73], "O46": [2.13, 9.99, 6.81], "O47": [8.67, 4.71, 10.08], "O48": [5.34, 8.25, 1.4], "O49": [2.15, 9.01, 3.32], "O50": [10.62, 1.09, 1.84], "O51": [9.45, 7.24, 10.31], "O52": [1.65, 5.37, 0.57], "O53": [4.24, 11.06, 7.78], "O54": [6.55, 0.19, 8.98], "O55": [9.15, 7.69, 3.39], "O56": [7.66, 3.94, 2.01], "O57": [3.64, 3.22, 6.32], "O58": [5.13, 4.85, 2.14], "O59": [8.9, 5.35, 7.1], "O60": [8.79, 10.11, 2.89], "O61": [8.21, 1.54, 2.19], "O62": [2.38, 0.68, 3.57], "O63": [4.5, 1.57, 9.88], "O64": [5.68, 2.27, 1.63], "O65": [7.86, 5.13, 4.17], "O66": [1.39, 3.97, 2.74], "Si67": [9.17, 3.78, 7.54], "Si68": [4.98, 9.83, 1.1], "Si69": [5.76, 7.96, 5.31], "Si70": [3.78, 10.08, 6.59], "Si71": [7.27, 4.25, 9.29], "Si72": [7.35, 10.28, 10.2], "Si73": [10.47, 6.95, 2.75], "Si74": [2.31, 10.43, 2.49], "Si75": [4.16, 0.69, 3.67], "Si76": [7.44, 2.35, 6.53], "Si77": [3.55, 8.22, 9.74], "Si78": [7.74, 6.49, 7.34], "Si79": [1.84, 6.79, 1.35], "Si80": [8.65, 8.37, 9.45], "Si81": [8.77, 5.95, 0.44], "Si82": [2.97, 7.76, 3.92], "Si83": [6.52, 4.7, 1.21], "Si84": [4.6, 3.12, 10.29], "Si85": [6.26, 10.78, 5.0], "Si86": [4.7, 3.4, 5.12], "Si87": [1.82, 3.86, 1.15], "Si88": [3.39, 7.29, 6.86], "Si89": [8.8, 4.58, 2.96], "Si90": [10.44, 10.63, 9.03], "Si91": [3.3, 4.08, 7.65], "Si92": [0.54, 2.77, 9.19], "Si93": [6.69, 1.04, 2.08], "Si94": [9.17, 0.13, 5.87], "Si95": [4.92, 0.19, 9.16], "Si96": [4.42, 5.98, 3.3], "Si97": [4.96, 5.7, 8.7], "Si98": [6.57, 5.06, 5.15], "Si99": [0.39, 1.11, 0.57], "Si100": [9.43, 0.71, 2.86], "Si101": [6.05, 7.44, 0.16], "Si102": [0.29, 4.42, 3.88], "Si103": [0.62, 4.0, 6.96], "Si104": [0.92, 8.96, 0.34], "Si105": [0.73, 6.83, 5.68], "Si106": [1.29, 8.92, 7.8], "Si107": [9.85, 8.82, 6.84], "Si108": [4.48, 3.11, 2.29], "Si109": [10.15, 2.64, 4.91], "Sb110": [8.44, 8.99, 4.02]}}, "gap_in_hse06_ev": 4.63, "gap_in_r2scan_ev": 3.67, "levels": [{"charges": "+1/0", "above_valence_edge_in_hse06_ev": 1.69, "below_conduction_edge_in_hse06_ev": 2.94, "above_valence_edge_in_r2scan_ev": 0.84, "notes_on_hse06": ["Here the spin changes on the atoms beside the Sb, and hardly on the Sb itself."]}, {"charges": "0/−1", "above_valence_edge_in_hse06_ev": 1.54, "below_conduction_edge_in_hse06_ev": 3.08, "above_valence_edge_in_r2scan_ev": 1.03, "notes_on_hse06": ["Here the spin changes on the atoms beside the Sb, and hardly on the Sb itself."]}, {"charges": "+1/−1", "above_valence_edge_in_hse06_ev": 1.62, "below_conduction_edge_in_hse06_ev": 3.01, "above_valence_edge_in_r2scan_ev": 0.94}], "vertical_levels": [{"from_charge": "+1", "to_charge": "0", "above_valence_edge_in_hse06_ev": 4.34, "below_conduction_edge_in_hse06_ev": 0.29}, {"from_charge": "0", "to_charge": "−1", "above_valence_edge_in_hse06_ev": 2.74, "below_conduction_edge_in_hse06_ev": 1.89}, {"from_charge": "−1", "to_charge": "0", "above_valence_edge_in_hse06_ev": 0.64, "below_conduction_edge_in_hse06_ev": 3.99}], "states_in_hse06": [{"charge": "+1", "unpaired_electrons": 0, "lowest_of_the_charges_tried_at_fermi_levels": "below 1.62 eV", "formation_energy_in_r2scan_ev": 4.16, "correction_included_in_hse06_ev": 0.42, "bonds_of_the_added_Sb": "O at 1.92, O at 1.93, N at 2.14 Å", "new_bonds_between_anions": ["N29–N43 at 1.50 Å"], "unpaired_electrons_tried_in_either_method": [0], "starts": {"HSE06": 1, "r²SCAN": 12}, "largest_force_ev_per_angstrom": 0.041, "relaxed_positions_of_atoms_that_moved_over_0.15_angstrom": {"N1": [6.07, 0.47, 3.57], "N3": [4.8, 7.6, 4.1], "N8": [9.57, 5.85, 2.01], "N17": [4.5, 8.5, 6.64], "N23": [-0.04, 8.11, 6.52], "N24": [7.32, 0.86, 6.13], "N27": [1.03, 2.72, 0.13], "N28": [9.88, 10.46, 7.2], "N29": [8.36, 9.4, 5.38], "N36": [3.0, 6.55, 2.71], "N37": [0.27, 6.02, 4.05], "N43": [6.87, 9.32, 5.54], "N44": [0.44, 7.62, 1.53], "O50": [10.73, 1.33, 1.83], "O55": [9.95, 7.9, 3.77], "O60": [9.36, 10.08, 2.49], "Si69": [5.74, 7.99, 5.55], "Si73": [10.73, 6.9, 2.78], "Si76": [7.43, 2.49, 6.6], "Si85": [6.15, 10.89, 5.21], "Si94": [8.92, 0.22, 5.84], "Si100": [9.57, 0.74, 2.76], "Si102": [0.37, 4.29, 3.85], "Si106": [1.17, 8.87, 7.72], "Si107": [9.63, 8.77, 6.73], "Sb110": [8.27, 8.73, 3.35]}}, {"charge": "0", "unpaired_electrons": 1, "carriers": "on or beside the defect", "formation_energy_in_r2scan_ev": 5.0, "bonds_of_the_added_Sb": "O at 1.95, O at 1.98, N at 2.05, N at 2.32 Å", "atoms_with_most_spin": [{"atom": "N43", "spin": 0.54, "from_the_added_atom_angstrom": 2.3, "bonds": "Si at 1.69, Si at 1.70, Sb at 2.32 Å"}, {"atom": "N29", "spin": 0.33, "from_the_added_atom_angstrom": 2.1, "bonds": "Si at 1.72, Si at 1.74, Sb at 2.05 Å"}], "unpaired_electrons_tried_in_either_method": [1], "starts": {"HSE06": 1, "r²SCAN": 13}, "largest_force_ev_per_angstrom": 0.027, "relaxed_positions_of_atoms_that_moved_over_0.15_angstrom": {"N8": [9.57, 5.85, 2.05], "N17": [4.47, 8.5, 6.63], "N24": [7.36, 0.77, 6.11], "N29": [8.85, 9.33, 5.42], "N37": [0.27, 5.99, 4.07], "N41": [4.36, 10.9, 5.29], "N43": [6.63, 9.28, 5.06], "N44": [0.46, 7.55, 1.47], "O52": [1.8, 5.3, 0.53], "O55": [10.2, 8.05, 3.69], "O60": [8.94, 10.08, 2.61], "Si69": [5.65, 7.97, 5.49], "Si73": [10.77, 6.9, 2.77], "Si79": [1.98, 6.75, 1.26], "Si85": [6.12, 10.91, 5.15], "Si94": [9.0, 0.09, 5.84], "Si102": [0.36, 4.27, 3.86], "Sb110": [8.29, 8.55, 3.61]}}, {"charge": "−1", "unpaired_electrons": 0, "carriers": "on or beside the defect", "lowest_of_the_charges_tried_at_fermi_levels": "above 1.62 eV", "formation_energy_in_r2scan_ev": 6.03, "correction_included_in_hse06_ev": 0.11, "bonds_of_the_added_Sb": "O at 1.97, N at 2.00, O at 2.05, N at 2.19 Å", "other_minima": [{"uncorrected_energy_over_this_in_hse06_ev": 0.25, "unpaired_electrons": 0}], "unpaired_electrons_tried_in_either_method": [0, 2], "starts": {"HSE06": 2, "r²SCAN": 20}, "largest_force_ev_per_angstrom": 0.015, "relaxed_positions_of_atoms_that_moved_over_0.15_angstrom": {"N8": [9.57, 5.86, 2.06], "N17": [4.47, 8.51, 6.6], "N29": [9.07, 9.33, 5.43], "N37": [0.23, 6.02, 4.09], "N41": [4.35, 10.95, 5.31], "N43": [6.58, 9.28, 4.96], "N44": [0.48, 7.52, 1.42], "O52": [1.82, 5.29, 0.49], "O55": [10.27, 8.18, 3.56], "O60": [8.73, 10.11, 2.71], "Si69": [5.65, 8.01, 5.43], "Si73": [10.77, 6.94, 2.75], "Si79": [2.0, 6.73, 1.24], "Si85": [6.13, 10.86, 5.11], "Si94": [9.05, 0.05, 5.84], "Sb110": [8.27, 8.53, 3.78]}}]}